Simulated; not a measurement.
{"formula": "MgPt2Zn2", "space_group": "C2/m", "property": "Bader charges", "method": {"name": "r²SCAN, with Bader's analysis of the density", "program": "our DFT code", "known_error": "In our tests on over 100 crystals, our DFT code's and VASP's mean charges of an element differed by 0.01 e in the median, and by about 0.3 e at most, in perchlorates, where our DFT code's match a calculation with all the electrons."}, "notes": ["A Bader charge is not an oxidation state: in a salt it's usually smaller, and in an alloy it also counts how the atoms share the space.", "Our own script averages the atoms' charges, and gives any maximum of the density on a bond between two like atoms of a non-metal or metalloid to those atoms.", "Electrons between the atoms, as in an electride, count as an atom's unless the density has a maximum there.", "The values leave out spin–orbit coupling."], "structure": {"cell": {"a": 8.52, "b": 3.991, "c": 6.127, "beta": 134.63}, "sites": [["Mg", "2a", 0, 0, 0], ["Pt", "4i", 0.2148, 0, 0.7901], ["Zn", "4i", 0.4207, 0, 0.6131]], "relaxed_in": "r²SCAN", "starting_structure": "a calculated one from the Alexandria database"}, "values": {"mean_charges_e": {"Mg": 1.63, "Pt": -1.17, "Zn": 0.36}, "mean_basin_volumes_Å3": {"Mg": 5.2, "Pt": 22.0, "Zn": 12.5}}, "ground_state": {"method": "r²SCAN", "program": "our DFT code", "energy_above_hull_meV_per_atom": 66, "magnetic_order": "none"}, "run_times": {"this_property": ["Our DFT code, r²SCAN single point with Bader charges (5 atoms, 1,152 k-points): 25 s on 4 vCPUs (Intel Xeon)."]}}